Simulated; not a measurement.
{"fragment": "H2", "formula": "H2", "covered_by": "Si*, 12 in the cell, or 10.4 a nm²", "face": "NiSi(111)", "about": "Part of a network of reactions for the thermal atomic layer deposition of NiSi on itself. The slab was cut from the crystal at rev-vdW-DF2's lattice (a = 5.156, b = 3.364, c = 5.600 Å), and is 8.2 Å thick, with its lowest 57% of atoms held and Ni and Si outermost. In rev-vdW-DF2 it had the lowest surface energy, by only 1 to 3%, of 39 endings of 9 low-index faces that aren't polar, each in its smallest cell, at chemical potentials midway between those of the film's equilibria with its two neighbouring solids. In rev-vdW-DF2's tests of this slab with Cl, CO and an adatom, a finer k-mesh than the energies' moved an energy of adsorption by up to 0.01 eV (0.8%), a wider cell (where the site was the same) by 0.009 eV (0.7%), and more held layers by 0.03 eV (2.3%), where the percentages are of those energies' mean size.", "method": "Plane-wave PAW DFT in our DFT code. rev-vdW-DF2 made the structures and vibrations, from starts that learned potentials proposed, and r²SCAN+rVV10, optB88-vdW and RPBE are single points on those structures. optB88-vdW is close kin to rev-vdW-DF2, so their agreement shows little. RPBE has no dispersion, so it binds large fragments too weakly, to the slab and to each other. A star marks what is adsorbed. Energies are electronic, with no zero-point energy unless they say so. PET-MAD ran with D3 dispersion. The slab is Ni42Si48, with its lowest 51 atoms held, in a cell of 1.16 nm² by 25 Å, with a dipole correction. Its k-mesh is 2×2 shifted for structures and 3×3 shifted for energies, which are extrapolated from a Gaussian smearing of 0.2 eV. Each energy had a search for lower electronic states. rev-vdW-DF2's also tested for a magnet, and the other methods have spin only where it found one. In a bond or a structure the slab's atoms are marked (s) and the layer's (l), and z is from the slab's highest atom under the layer alone. Atoms count as bonded within 1.22 times the sum of their covalent radii plus 0.1 Å, and hollows of different stacking aren't told apart. Wavenumbers are with the slab held still, so by the reduced mass the stretch of a bond to one of its atoms is too low, by up to about half where that atom is much the lighter. The layer is held still too, so the stretch of a heavy atom's bond to one of its light atoms can be several times too low. The layer serves as the surface. Its atoms stay near their places in the lowest arrangement found in which all touch the slab, and none of the slab's moves by over about 1.8 Å. Each energy is taken against that layer alone. Whatever the equation names is added to the whole layer. Whether such a layer would form, or last at a process's temperature, isn't tested here.", "the_layer_alone_in_rev-vdW-DF2": {"copies_by_their_bonds": {"Si to 1 Ni and 2 Si": 4, "Si to 2 Si": 4, "Si to 2 Ni and 1 Si": 1, "Si to 1 Ni and 1 Si": 1, "Si to 1 Si": 1, "Si to 1 Ni and 3 Si": 1}, "contacts_of_bonding_length_between_copies": {"Si–Si": 14}}, "known_errors": ["Against 9 binding energies of H, O and small molecules on Ru, Rh and Ir, derived from measurements, the mean absolute error was 0.33 eV (29% of the mean size) in rev-vdW-DF2, 0.49 (43%) in r²SCAN+rVV10, 0.33 (29%) in optB88-vdW and 0.29 (25%) in RPBE. In rev-vdW-DF2, all of them were too strong. RPBE's error is mostly that of NH₃ and two alkanes, which it binds too weakly or not at all. In rev-vdW-DF2, 7 differences between them of over 0.2 eV (0.61 on average) were 25% off, and 100% had the right sign. So rev-vdW-DF2 missed our pass mark (0.2 eV and 25%, with differences under 50% off and 85% right in sign). Trends between faces are barely tested. No measured case had a halogen, a precursor or a large ligand, or was on Mo or a compound.", "That check is of clean faces. Among spectators only two values were checked, water's binding among O on Ru and CO's barrier to burning among O on Rh (with 0.44 of a layer, against the measured 0.5), and the mean absolute error was 0.18 eV (20% of the mean size) in rev-vdW-DF2, 0.33 (37%) in r²SCAN+rVV10, 0.18 (21%) in optB88-vdW and 0.27 (30%) in RPBE. These are too few for a pass.", "A lower arrangement may exist. A fragment that is no step's reactant has seldom had such a start.", "Of 161 random states and tops on covered faces, a search twice as long from another seed found one lower by over 0.1 eV for 29 (18%), by 1.12 eV at most, and only a higher one for 25. It found one for 1 of the 2 that had none.", "In 14 random cases with no spin in the narrower cells, VASP's r²SCAN+rVV10 gave the saddles' heights over their two ends within 0.008 eV of this program's on average (1.0% of their mean size), and 0.04 eV at worst."], "search": "The learned potential PET-MAD relaxed 40 starts, and then 16 changes to the lowest. The starts brought the free molecule down onto the layer, so a lower form may lie behind a barrier. Another learned potential relaxed the lowest again, with more starts. DFT relaxed 5 of the proposed structures.", "reaction": "H2(g) → H2*", "its_energy_eV": {"covered": {"rev-vdW-DF2": -0.08, "r²SCAN+rVV10": -0.07, "optB88-vdW": -0.09, "RPBE": 0.03, "range": "0.12 eV, of values near zero (0.02 eV without RPBE)", "signs": "too near zero to tell"}, "clean": {"rev-vdW-DF2": -0.07, "r²SCAN+rVV10": -0.06, "optB88-vdW": -0.08, "RPBE": 0.02}}, "rise_from_the_clean_face_eV": {"rev-vdW-DF2": -0.01, "r²SCAN+rVV10": -0.01, "optB88-vdW": -0.01, "RPBE": 0.01, "range": "0.02 eV, of values near zero (0.00 eV without RPBE)", "signs": "too near zero to tell"}, "in_rev-vdW-DF2": {"bonded": "no bond to the slab", "bonded_on_the_clean_face": "no bond to the slab", "bonds_to_the_slab_Å": "none, and the nearest contact is 3.29 Å", "own_bonds_Å": {"H1–H2": 0.75}, "bader_charge_e": -0.02, "bader_charges_e": {"H1": -0.01, "H2": -0.0}, "work_function_eV": {"the_layer_alone": 4.71, "with_it": 4.71}, "wavenumbers_cm-1": "53 115 126 132 179 4245", "structure_Å": "H1 0.00 0.00 3.63; H2 0.14 0.74 3.70"}, "run_times": ["a search for a fragment's layers with the learned potential PET-MAD (111 atoms): 1,681 s on 16 vCPUs (AMD EPYC).", "anneals by molecular dynamics, and relaxations with a learned potential, and not DFT (102 atoms): 87 s on one shared H100.", "relaxations with a learned potential, and not DFT, 2 runs (102 to 104 atoms): 1 to 6 s each on one shared H100.", "rev-vdW-DF2 relaxation of a slab in our DFT code, 9 runs (102 to 104 atoms): 51 to 1,033 s each on 16 vCPUs (AMD EPYC, Intel Xeon).", "rev-vdW-DF2 single point on a slab in our DFT code, with a search for lower electronic states, 3 runs (102 to 104 atoms): 57 to 812 s each on 16 vCPUs (AMD EPYC, Intel Xeon).", "a search for a fragment's poses with the learned potential PET-MAD (104 atoms): 241 s on 16 vCPUs (Intel Xeon).", "r²SCAN+rVV10 single point on a slab in our DFT code, with a search for lower electronic states, 2 runs (102 to 104 atoms): 127 to 265 s each on 16 vCPUs (AMD EPYC).", "optB88-vdW single point on a slab in our DFT code, with a search for lower electronic states, 2 runs (102 to 104 atoms): 44 to 52 s each on 16 vCPUs (AMD EPYC).", "RPBE single point on a slab in our DFT code, with a search for lower electronic states, 2 runs (102 to 104 atoms): 35 to 77 s each on 16 vCPUs (AMD EPYC, Intel Xeon).", "rev-vdW-DF2 force constants of an adsorbate by finite differences in our DFT code (104 atoms): 168 s on 16 vCPUs (AMD EPYC)."]}